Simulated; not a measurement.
{"material": "amorphous SiO₂/largely crystalline HfO₂ with an oxide layer of 75% Mo and 25% P", "family": "dipole layers between amorphous silica and largely crystalline hafnia", "design": {"dopant": "Mo", "codopant": "P", "share": 25}, "added_cations_1e14_per_cm2": {"Mo": 5.44, "P": 1.81}, "method": "Learned potentials made this structure. NEP89 quenched the two films, and PET-MAD relaxed them, and then, with every mass set to 25 u, melted the middle of the stack at 5000 K, held it at 3200 K for 4.5 ps, cooled it to 1400 K in 9 ps and then to 100 K, and relaxed it. r²SCAN at 500 eV (PAW, Γ point, dipole correction) then relaxed it for up to 12 steps, towards 0.12 eV/Å. Atoms tagged 0 stayed where the potentials put them, and those tagged 2 moved as one body. The undoped stacks' and crystalline oxides' values were calculated beforehand in the DFT code, with the same PAW files. A threshold shift is the vacuum step of a blank, which is the same stack with a layer of HfO₂, less this stack's. In trials with P alone, no chain of bonds joined the silica to the hafnia in 3 of 16 cells. The shift of such a cell is that of two separate faces with the oxide between them, and not of a bonded gate stack.", "check_against_measurements": "This method missed its check: for six elements, differences between mean shifts were 0.32 V off, where 0.25 was allowed and predicting no change gives 0.44. That supports a large change's direction, and not its size. The other quantities are unchecked. No measured shift was compared for Mo. No measured shift was compared for P.", "limits": "There is no silicon channel, gate metal or fixed charge, and the layer was put at the interface by hand. The potentials have no explicit long-range electrostatics. PET-MAD's energies favour large dipoles more than r²SCAN's do, so it probably exaggerates differences between layers. The slab's free faces can set its gap. The melt's height is fixed by an assumed volume for each oxide, which the added thickness mostly repeats.", "note": "This is one small glass. Its step scatters from glass to glass by 0.6 to 1.2 V, depending on the layer, so only the mean of many is a prediction. A state's shares are as the DFT code divides it among the atoms, and another division would give other shares.", "zero_of_the_shifts": "The blank only adds HfO₂ to HfO₂, which should shift nothing, yet its vacuum step lies 0.26 ± 0.05 V from that of the stack with no layer, for an unknown cause. So the zero of these shifts is unsure by about that much, and those from the blank were mostly more negative than the measured ones. This layer's mean shift is negative from the blank and positive from the stack with no layer, so the calculation doesn't show which way it moves a threshold.", "r2SCAN": {"vacuum_step_hafnia_less_silica_eV": 0.004, "slab_gap_eV": 1.587, "highest_filled_state_shares": {"Si": 0.0, "O": 0.95, "Hf": 0.05, "Mo": 0.0, "P": 0.0}, "lowest_empty_state_shares": {"Si": 0.02, "O": 0.38, "Hf": 0.0, "Mo": 0.59, "P": 0.0}, "threshold_shift_V": -1.422, "largest_force_left_eV_per_angstrom": 0.132, "dopants": {"Mo": {"effective_coordination_number": 4.43, "oxygen_bond_angstrom": 1.825, "share_of_its_oxygens_on_Si": 0.29, "share_of_its_oxygens_on_Hf": 0.46}, "P": {"effective_coordination_number": 3.96, "oxygen_bond_angstrom": 1.537, "share_of_its_oxygens_on_Si": 0.0, "share_of_its_oxygens_on_Hf": 0.88}}, "Si_O_Si_bridges": 44, "oxygens_on_one_Si": 8, "O_O_bonds": 0}, "structure_from_the_learned_potentials": {"cell_angstrom": [10.5, 10.5, 31.0], "elements": "Si O O Si Si Si Si O O Si Si O Si O O O O O O Si O O Si O O O O Si O Si O Si O O O O O O Si O O O Si O Si O Si Si O Si O Si Si O O Si O O O O O O O Si O Si O O O O O O O O O Hf Hf Hf O O O Hf O Hf O Hf O Hf Hf Hf O O O Hf O O Hf Hf O O Hf Hf O O O Hf O O Hf O O Hf O O O O O Hf Hf O O Hf O O Hf O O Hf Hf O O O O O O O O O O O Hf O O O O O Mo O O O O Mo O P O O O O O P O O Mo O O O Mo O O O Mo O O O Mo", "tags": "0001100000110101011101100110010111110111010011111000110111100100101010101212122222122221221121121121212111221112112121221122122221112112112111221111111111111111111111111111111", "positions_angstrom": [[0.76, 0.581, 6.066], [4.452, 4.374, 8.232], [8.65, 3.185, 6.955], [3.607, 4.974, 13.605], [9.714, 4.588, 10.741], [4.683, 7.5, 6.766], [5.706, 1.906, 6.159], [0.191, 9.733, 6.773], [2.17, 0.05, 5.414], [8.631, 1.666, 6.366], [7.383, 6.324, 10.93], [5.176, 8.269, 13.551], [9.533, 9.768, 7.916], [0.259, 2.423, 13.487], [4.379, 6.017, 6.153], [8.943, 5.953, 11.103], [1.183, 1.844, 6.992], [0.91, 1.264, 10.47], [9.111, 3.379, 11.63], [7.34, 1.065, 11.991], [5.341, 3.475, 5.894], [5.324, 9.809, 9.338], [5.53, 3.755, 11.606], [3.704, 10.429, 7.669], [3.813, 7.754, 8.122], [2.767, 0.041, 11.934], [6.525, 4.969, 11.194], [9.352, 4.511, 7.559], [2.787, 3.875, 6.255], [1.856, 2.603, 13.527], [4.206, 8.718, 5.775], [9.234, 2.89, 13.172], [10.144, 9.829, 9.392], [8.918, 4.095, 14.198], [8.165, 1.647, 13.31], [6.5, 10.155, 12.14], [7.197, 1.58, 5.616], [7.152, 7.553, 11.959], [3.344, 4.24, 9.372], [4.264, 3.727, 10.598], [8.646, 0.603, 7.609], [4.889, 8.057, 10.952], [1.56, 3.396, 7.203], [2.054, 3.38, 8.748], [4.186, 8.578, 9.55], [0.745, 4.7, 11.246], [1.87, 5.848, 11.177], [2.493, 1.309, 10.94], [2.682, 8.903, 10.089], [7.62, 7.162, 7.914], [9.89, 1.242, 5.373], [4.726, 0.668, 8.699], [5.914, 8.59, 12.14], [2.518, 2.503, 12.049], [8.622, 8.436, 7.911], [10.13, 0.26, 10.692], [7.106, 6.817, 9.408], [3.68, 1.334, 9.814], [4.9, 4.158, 13.058], [9.582, 4.357, 9.155], [0.354, 4.46, 6.924], [0.146, 9.775, 11.939], [4.675, 0.869, 5.439], [4.265, 4.461, 6.608], [8.613, 0.772, 10.957], [3.661, 10.243, 6.044], [2.704, 5.667, 9.809], [8.454, 5.859, 7.33], [2.902, 5.776, 12.398], [5.608, 1.663, 7.776], [6.304, 2.287, 11.566], [6.298, 7.531, 7.027], [4.484, 5.081, 22.095], [6.526, 1.551, 25.625], [2.507, 8.488, 21.747], [5.088, 1.55, 24.099], [6.348, 1.783, 20.114], [10.343, 5.045, 24.095], [6.2, 10.299, 23.812], [8.971, 5.044, 25.563], [3.674, 6.805, 23.619], [10.338, 1.549, 24.096], [3.103, 8.086, 16.509], [5.086, 8.551, 24.105], [3.672, 10.303, 23.616], [7.673, 10.298, 25.197], [8.932, 3.29, 23.611], [3.778, 6.959, 21.495], [7.676, 6.798, 25.197], [7.677, 3.295, 25.195], [1.06, 5.21, 18.453], [8.725, 10.099, 16.541], [3.715, 8.555, 25.577], [2.556, 8.836, 18.419], [7.125, 2.975, 16.012], [8.926, 6.8, 23.612], [3.677, 3.254, 21.516], [8.458, 10.09, 21.632], [1.274, 8.55, 25.624], [10.048, 4.977, 22.063], [2.423, 6.8, 25.201], [9.628, 4.583, 18.49], [6.209, 3.298, 23.804], [0.409, 8.659, 17.962], [7.626, 8.15, 21.334], [8.912, 3.324, 21.5], [0.96, 3.297, 23.804], [6.532, 5.046, 25.625], [9.174, 6.738, 21.475], [2.097, 2.238, 18.67], [5.261, 3.647, 20.111], [2.425, 3.297, 25.198], [10.16, 1.519, 21.918], [8.906, 5.683, 16.754], [0.952, 6.799, 23.811], [5.014, 8.53, 21.894], [0.95, 10.301, 23.81], [6.247, 8.499, 19.939], [2.421, 10.301, 25.201], [8.967, 8.55, 25.567], [6.596, 10.302, 20.567], [3.394, 10.176, 21.32], [3.716, 1.55, 25.573], [3.681, 3.296, 23.616], [8.334, 1.608, 16.985], [6.201, 6.8, 23.813], [1.28, 5.047, 25.624], [10.337, 8.55, 24.097], [5.092, 5.047, 24.1], [2.695, 6.93, 19.379], [10.284, 3.216, 19.919], [9.935, 8.574, 22.061], [8.923, 10.3, 23.61], [7.466, 5.003, 21.55], [4.876, 1.631, 21.887], [6.527, 8.549, 25.627], [2.333, 1.656, 21.353], [9.43, 3.253, 17.071], [1.274, 1.553, 25.625], [7.68, 1.662, 21.635], [0.652, 1.351, 20.113], [2.355, 1.382, 14.536], [3.72, 5.048, 25.569], [8.966, 1.544, 25.57], [1.116, 7.274, 11.219], [5.719, 7.682, 16.282], [6.604, 5.004, 19.799], [3.973, 6.073, 14.748], [7.069, 1.181, 18.33], [2.986, 0.173, 17.423], [1.905, 10.168, 19.797], [7.916, 4.601, 15.717], [5.515, 6.53, 20.099], [3.319, 1.495, 18.211], [4.315, 1.25, 19.337], [6.742, 5.571, 15.017], [9.602, 10.24, 20.008], [7.779, 3.351, 19.672], [2.318, 4.953, 20.713], [1.575, 5.884, 19.733], [7.949, 8.67, 18.66], [10.046, 0.934, 18.091], [4.411, 7.824, 15.27], [4.255, 9.043, 19.508], [8.496, 5.916, 19.578], [6.651, 5.003, 18.064], [3.936, 1.096, 15.432], [4.41, 9.928, 15.291], [2.329, 8.397, 13.325], [2.478, 3.943, 14.191], [1.793, 8.925, 11.818], [0.439, 6.686, 20.342], [4.053, 2.233, 17.002], [5.101, 1.845, 14.508], [9.418, 9.61, 18.153]]}, "structure_after_r2SCAN": {"cell_angstrom": [10.5, 10.5, 31.0], "elements": "Si O O Si Si Si Si O O Si Si O Si O O O O O O Si O O Si O O O O Si O Si O Si O O O O O O Si O O O Si O Si O Si Si O Si O Si Si O O Si O O O O O O O Si O Si O O O O O O O O O Hf Hf Hf O O O Hf O Hf O Hf O Hf Hf Hf O O O Hf O O Hf Hf O O Hf Hf O O O Hf O O Hf O O Hf O O O O O Hf Hf O O Hf O O Hf O O Hf Hf O O O O O O O O O O O Hf O O O O O Mo O O O O Mo O P O O O O O P O O Mo O O O Mo O O O Mo O O O Mo", "tags": "0001100000110101011101100110010111110111010011111000110111100100101010101212122222122221221121121121212111221112112121221122122221112112112111221111111111111111111111111111111", "positions_angstrom": [[0.76, 0.581, 6.066], [4.452, 4.374, 8.232], [8.65, 3.185, 6.955], [3.631, 4.854, 13.605], [9.724, 4.55, 10.744], [4.683, 7.5, 6.766], [5.706, 1.906, 6.159], [0.191, 9.733, 6.773], [2.17, 0.05, 5.414], [8.631, 1.666, 6.366], [7.406, 6.288, 10.912], [5.259, 8.144, 13.518], [9.533, 9.768, 7.916], [0.246, 2.424, 13.494], [4.379, 6.017, 6.153], [8.96, 5.917, 11.103], [1.183, 1.844, 6.992], [0.91, 1.233, 10.451], [9.134, 3.318, 11.598], [7.358, 1.02, 11.974], [5.341, 3.475, 5.894], [5.323, 9.808, 9.332], [5.567, 3.709, 11.577], [3.704, 10.429, 7.669], [3.813, 7.754, 8.122], [2.795, 0.018, 11.903], [6.537, 4.94, 11.16], [9.352, 4.511, 7.559], [2.787, 3.875, 6.255], [1.848, 2.518, 13.51], [4.206, 8.718, 5.775], [9.214, 2.876, 13.165], [10.164, 9.802, 9.378], [8.803, 4.075, 14.123], [8.198, 1.574, 13.282], [6.497, 10.122, 12.126], [7.197, 1.58, 5.616], [7.195, 7.54, 11.904], [3.359, 4.215, 9.383], [4.295, 3.67, 10.575], [8.646, 0.603, 7.609], [4.891, 8.04, 10.939], [1.56, 3.396, 7.203], [2.054, 3.38, 8.748], [4.18, 8.576, 9.549], [0.755, 4.676, 11.232], [1.891, 5.809, 11.199], [2.491, 1.281, 10.918], [2.682, 8.913, 10.062], [7.62, 7.162, 7.914], [9.89, 1.242, 5.373], [4.726, 0.668, 8.699], [5.949, 8.549, 12.112], [2.493, 2.48, 12.016], [8.622, 8.436, 7.911], [10.14, 0.22, 10.688], [7.112, 6.79, 9.394], [3.671, 1.333, 9.789], [4.933, 4.088, 13.024], [9.582, 4.357, 9.155], [0.354, 4.46, 6.924], [0.163, 9.754, 11.935], [4.675, 0.869, 5.439], [4.265, 4.461, 6.608], [8.616, 0.708, 10.929], [3.661, 10.243, 6.044], [2.748, 5.641, 9.841], [8.454, 5.859, 7.33], [2.889, 5.683, 12.438], [5.608, 1.663, 7.776], [6.352, 2.251, 11.512], [6.298, 7.531, 7.027], [4.44, 4.733, 21.677], [6.445, 1.206, 25.203], [2.425, 8.12, 21.313], [5.007, 1.205, 23.677], [6.244, 1.438, 19.738], [10.262, 4.7, 23.673], [6.119, 9.954, 23.39], [8.89, 4.699, 25.141], [3.593, 6.46, 23.198], [10.257, 1.205, 23.674], [2.977, 7.994, 16.128], [5.005, 8.206, 23.683], [3.591, 9.958, 23.195], [7.592, 9.954, 24.775], [8.852, 2.945, 23.19], [3.712, 6.58, 21.08], [7.595, 6.453, 24.775], [7.596, 2.95, 24.773], [1.286, 4.802, 17.895], [8.66, 9.957, 16.127], [3.634, 8.21, 25.155], [2.412, 8.657, 18.059], [7.011, 2.81, 15.694], [8.845, 6.455, 23.19], [3.61, 2.904, 21.105], [8.36, 9.747, 21.198], [1.193, 8.205, 25.202], [9.935, 4.664, 21.637], [2.342, 6.455, 24.78], [9.755, 4.512, 18.138], [6.128, 2.953, 23.382], [0.322, 8.449, 17.519], [7.534, 7.799, 20.859], [8.813, 2.983, 21.091], [0.879, 2.953, 23.382], [6.451, 4.701, 25.203], [9.082, 6.426, 21.065], [2.051, 2.054, 18.367], [5.145, 3.321, 19.663], [2.344, 2.953, 24.776], [10.078, 1.23, 21.501], [8.95, 5.606, 16.527], [0.872, 6.455, 23.389], [4.927, 8.194, 21.45], [0.87, 9.956, 23.389], [6.137, 8.176, 19.458], [2.34, 9.956, 24.779], [8.886, 8.205, 25.145], [6.521, 9.953, 20.136], [3.303, 9.816, 20.969], [3.635, 1.205, 25.151], [3.6, 2.951, 23.194], [8.223, 1.449, 16.645], [6.12, 6.456, 23.391], [1.199, 4.702, 25.202], [10.256, 8.206, 23.675], [5.011, 4.702, 23.678], [2.589, 6.729, 18.92], [10.186, 2.982, 19.527], [9.879, 8.21, 21.598], [8.842, 9.956, 23.188], [7.299, 4.676, 21.144], [4.81, 1.295, 21.484], [6.446, 8.204, 25.205], [2.241, 1.377, 20.983], [9.248, 3.142, 16.839], [1.193, 1.208, 25.204], [7.601, 1.29, 21.249], [0.557, 1.111, 19.723], [2.326, 1.207, 14.4], [3.639, 4.704, 25.147], [8.885, 1.2, 25.148], [1.175, 7.25, 11.216], [5.617, 7.585, 16.419], [6.539, 4.652, 19.406], [4.036, 5.936, 14.74], [6.927, 0.884, 17.91], [2.838, 0.008, 17.075], [1.786, 9.905, 19.459], [7.754, 4.514, 15.694], [5.414, 6.181, 19.638], [3.239, 1.27, 17.9], [4.213, 0.928, 19.009], [6.689, 5.559, 14.916], [9.517, 9.961, 19.594], [7.617, 2.977, 19.349], [2.346, 4.757, 20.27], [1.611, 5.559, 19.182], [7.889, 8.411, 18.22], [9.944, 0.745, 17.737], [4.467, 7.693, 15.202], [4.157, 8.778, 19.085], [8.358, 5.563, 19.212], [6.659, 4.662, 17.616], [3.974, 0.94, 15.193], [4.566, 9.804, 15.215], [2.402, 8.371, 13.296], [2.537, 3.804, 14.213], [1.815, 8.906, 11.817], [0.254, 6.122, 19.623], [4.042, 2.043, 16.752], [5.049, 1.688, 14.157], [9.323, 9.397, 17.725]]}, "run_times": ["melt and quench of 2 cells with the learned potential PET-MAD, 64 runs (175 atoms): 2,249 to 5,786 s each on 4 vCPUs (AMD EPYC, Intel Xeon).", "r²SCAN relaxation, 127 runs (175 atoms): 171 to 1,363 s each on 16 vCPUs (AMD EPYC, Intel Xeon).", "HSE06 single point, 3 runs (175 atoms): 626 to 751 s each on 16 vCPUs (AMD EPYC).", "r²SCAN relaxation (175 atoms): 1,046 s on 16 vCPUs (Intel Xeon)."]}